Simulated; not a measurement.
{"formula": "Mg4In5Sn", "space_group": "P4/mmm", "property": "relaxed structure and formation energy", "method": {"name": "r²SCAN", "program": "dft", "known_error": "On alloys and other crystals with few anions or none in our tests, it missed measured formation enthalpies by 0.05 eV per atom and volumes by 1.5% on average. Its competing phases and elements may have used any of our builds. Put on one zero, their energies agreed within 0.13 meV per atom in nine of ten, but about one magnetic run in fifty ended in another state."}, "notes": ["The values with spin–orbit coupling rest on a further run, with no atom moved. All the others leave it out.", "The hull is built from a list of measured and predicted phases of these elements, in the same method. Most of those were relaxed by a learned potential and then loosely by DFT, which in a few left the potential's cell as it was.", "The states at the Fermi level are averaged over about 0.1 eV.", "A label such as Mg1 counts that element's sites, in the structure's order.", "The formation energy is relative to hcp Mg, tetragonal In and grey Sn.", "Our list of phases has no other structure of this formula, so none was compared.", "r²SCAN puts grey tin, the reference for Sn, about 0.1 eV per atom too far below white tin, the metal (against the real difference in Mehl et al., arXiv:2010.07168). So a metal's formation energy can be about 0.1 eV too high for each Sn atom, as our fit to measured intermetallics also finds, with a wide scatter. That changes its energy above the hull only where elemental Sn is a competing phase."], "caution": "Some of these results are doubtful; see the notes after them.", "structure": {"cell": {"a": 3.239, "c": 22.449}, "sites": [["Mg", "2g", 0, 0, 0.0971], ["Mg", "2g", 0, 0, 0.2904], ["In", "1c", 0.5, 0.5, 0], ["In", "2h", 0.5, 0.5, 0.1939], ["In", "2h", 0.5, 0.5, 0.388], ["Sn", "1b", 0, 0, 0.5]], "relaxed_in": "r²SCAN", "before_relaxation": {"source": "a calculated one from the Alexandria database", "space_group": "P4/mmm", "cell": {"a": 3.648, "c": 18.513}, "sites": [["Mg", "2g", 0, 0, 0.0955], ["Mg", "2g", 0, 0, 0.2894], ["In", "1c", 0.5, 0.5, 0], ["In", "2h", 0.5, 0.5, 0.1921], ["In", "2h", 0.5, 0.5, 0.3874], ["Sn", "1b", 0, 0, 0.5]]}}, "values": {"formation_energy_eV_per_atom": -0.076, "energy_above_hull_meV_per_atom": 70, "cohesive_energy_eV_per_atom": 2.29, "band_gap_eV": 0.0, "states_at_fermi_level_per_eV_per_atom": 0.42, "unenhanced_sommerfeld_coefficient_mJ_per_K2_per_mol_of_atoms": 1.0, "density_g_per_cm3": 5.57, "volume_Å3_per_atom": 23.56, "magnetic_order": "none", "formation_energy_with_spin_orbit_eV_per_atom": -0.077, "band_gap_with_spin_orbit_eV": 0.0, "states_at_fermi_level_with_spin_orbit_per_eV_per_atom": 0.43, "dimensions_of_bonding": 3, "is_polar": false, "nearest_neighbours_Å": {"Mg–In": 3.15, "Sn–Sn": 3.24}, "neighbours": {"Mg1": "8 In at 3.16 Å and 4 Mg at 3.24 Å [cuboctahedron]", "Mg2": "8 In (4 at 3.15 and 4 at 3.17 Å) and 4 Mg at 3.24 Å [cuboctahedron]", "In1": "8 Mg at 3.16 Å and 4 In at 3.24 Å [cuboctahedron]", "In2": "8 Mg (4 at 3.15 and 4 at 3.16 Å) and 4 In at 3.24 Å [cuboctahedron]", "In3": "4 Mg at 3.17 Å, 4 In at 3.24 Å and 4 Sn at 3.40 Å [cuboctahedron]", "Sn": "4 Sn at 3.24 Å and 8 In at 3.40 Å [cuboctahedron]"}, "lowest_mixture_of_other_formulas": [{"formula": "Mg2In5", "space_group": "P4/mbm", "share_of_atoms": 0.7, "formation_energy_eV_per_atom": -0.096, "structure_is_by_analogy": true}, {"formula": "Mg2Sn", "space_group": "Fm-3m", "share_of_atoms": 0.3, "formation_energy_eV_per_atom": -0.26, "structure_is_from": "the Materials Project"}], "energy_above_that_mixture_meV_per_atom": 70}, "notes_on_the_results": {"notes": ["DFT reaches this structure both by itself and after a learned potential has taken the relaxation's first steps. No distortion of lower symmetry was looked for, except any that an order of spins or orbitals brings, so the crystal may be unstable against one.", "The crystal's relaxation moved far from the starting structure.", "No moments survive from a start with parallel spins."]}, "run_times": {"relaxation_and_ground_state": ["The learned potential PET-MAD, first guess at the structure, which DFT may not use (10 atoms): 18 s on 4 vCPUs (AMD EPYC).", "r²SCAN single point, 4 runs (10 atoms): from 9 s (128 k-points, light settings) to 17 s (49 k-points, spin-polarised) on 4 vCPUs (AMD EPYC), summing to 55 s.", "r²SCAN relaxation, 2 runs (10 atoms): 12 s (162 k-points, 6 steps) and 12 s (484 k-points, 5 steps) on 16 vCPUs (AMD EPYC).", "r²SCAN relaxation, 3 runs (10 atoms, 64 k-points): from 11 s (2 steps) to 37 s (14 steps) on 4 vCPUs (AMD EPYC), summing to 62 s.", "r²SCAN single point with band energies (10 atoms, 196 k-points, bands at 102 k-points): 12 s on 16 vCPUs (AMD EPYC).", "r²SCAN single point with density of states (10 atoms, 98 k-points, 784-point k-mesh for the density of states): 18 s on 4 vCPUs (AMD EPYC).", "r²SCAN+SOC single point with density of states (10 atoms, 98 k-points, 784-point k-mesh for the density of states): 20 s on 16 vCPUs (AMD EPYC).", "Together these used 25 vCPU-minutes."]}}